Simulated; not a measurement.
{"formula": "NiGeS", "space_group": "Pca2_1", "property": "relaxed structure and formation energy", "method": {"name": "r²SCAN", "program": "dft", "known_error": "On compounds other than oxides and halides in our tests, it missed measured formation enthalpies by 0.06 eV per atom and volumes by 1.6% on average. Its competing phases and elements may have used any of our builds. Put on one zero, their energies agreed within 0.13 meV per atom in nine of ten, but about one magnetic run in fifty ended in another state."}, "notes": ["A learned potential took the relaxation's first steps, and DFT finished it. No distortion of lower symmetry was looked for, except any that an order of spins or orbitals brings, so the crystal may be unstable against one.", "The hull is built from a list of measured and predicted phases of these elements, in the same method. Most of those were relaxed by a learned potential and then loosely by DFT, which in a few left the potential's cell as it was.", "In our tests the cohesive energies of 22 transition metals missed by 0.4 eV per atom on average, and a compound carries its elements' errors in proportion."], "caution": "Some of these results are doubtful; see the notes after them.", "values": {"formation_energy_eV_per_atom": -0.407, "energy_above_hull_meV_per_atom": 11, "cohesive_energy_eV_per_atom": 4.24, "band_gap_eV": 0.19, "gap_is_direct": false, "least_direct_gap_eV": 0.3, "density_g_per_cm3": 6.11, "volume_Å3_per_atom": 14.8, "magnetic_order": "none", "dimensions_of_bonding": 3, "is_polar": true, "nearest_neighbours_Å": {"Ni–S": 2.29, "Ge–S": 2.32}, "neighbours": {"Ni": "3 S (2 at 2.29 and 1 at 2.30 Å) and 3 Ge (1 at 2.38 and 2 at 2.39 Å)", "Ge": "1 S at 2.32 Å and 3 Ni (1 at 2.38 and 2 at 2.39 Å) [2 more S at 3.17 to 3.20 Å]", "S": "3 Ni (2 at 2.29 and 1 at 2.30 Å) and 1 Ge at 2.32 Å"}, "shortest_distances_of_other_pairs_Å": {"Ge–Ge": 3.16, "Ni–Ni": 3.87}, "lowest_mixture_of_other_formulas": [{"formula": "NiGe", "space_group": "Pnma", "share_of_atoms": 0.444, "formation_energy_eV_per_atom": -0.263, "structure_is_from": "the Materials Project"}, {"formula": "GeS2", "space_group": "P2_1/c", "share_of_atoms": 0.333, "formation_energy_eV_per_atom": -0.402, "structure_is_from": "the Materials Project"}, {"formula": "NiS", "space_group": "P6_3/mmc", "share_of_atoms": 0.222, "formation_energy_eV_per_atom": -0.486}], "energy_above_that_mixture_meV_per_atom": -47}, "structure": {"cell": {"a": 5.618, "b": 5.65, "c": 5.594}, "sites": [["Ni", "4a", 0.0058, 0.2372, 0], ["Ge", "4a", 0.1181, 0.628, 0.1143], ["S", "4a", 0.12, 0.1309, 0.3779]], "relaxed_in": "r²SCAN", "before_relaxation": {"source": "a calculated one, made by putting other elements into a structure from the Materials Project or the Crystallography Open Database and relaxing it with the learned potential PET-OMat", "space_group": "Pca2_1", "cell": {"a": 5.644, "b": 5.654, "c": 5.633}, "sites": [["Ni", "4a", 0.0092, 0.2345, 0], ["Ge", "4a", 0.1222, 0.627, 0.1171], ["S", "4a", 0.1199, 0.131, 0.3755]]}}, "notes_on_the_results": {"notes": ["With a gap as narrow as this crystal's, r²SCAN can put the wrong valley lowest, as it does in Ge.", "Through its 3 S, Ni shares corners with 6 Ni (Ni–S–Ni 115 to 118°). That count leaves out Ge.", "The formation energy is relative to ferromagnetic fcc Ni, diamond Ge and orthorhombic S₈.", "The crystal lies 11 meV per atom above another structure of this formula, one from our own calculations in space group Pmn2_1. That structure has a formation energy of −0.418 eV per atom and 15.1 Å³ per atom, and is listed with 6 atoms in its primitive cell. On its own mesh of k-points, that structure's gap is zero in r²SCAN.", "The relaxed crystal is itself among the listed phases, one built by analogy with a form of PtGeS.", "No moments survive from a start with parallel spins.", "The band gap is indirect, from a point near k = (0, 0.25, 0) to a point near k = (0, 0.06, 0). At their nearest, the two edges' k-points lie 0.21 Å⁻¹ apart. The least direct gap lies at a point near k = (0, 0.2, 0). Here k is in the reciprocal axes of the conventional cell.", "In r²SCAN, a gap as narrow as this crystal's is often half the real one, or less."]}, "run_times": {"relaxation_and_ground_state": ["r²SCAN single point, 5 runs (12 atoms): from 13 s (96 k-points, light settings) to 25 s (240 k-points) on 4 vCPUs (AMD EPYC), summing to 1.7 min.", "r²SCAN relaxation (12 atoms, 108 k-points, 6 steps): 28 s on 4 vCPUs (AMD EPYC).", "r²SCAN single point with band energies (12 atoms, 128 k-points, bands at 144 k-points): 15 s on 16 vCPUs (AMD EPYC).", "r²SCAN single point with band energies, 2 runs (12 atoms, 128 k-points): 16 s (bands at 23 k-points) and 26 s (bands at 34 k-points) on 4 vCPUs (AMD EPYC).", "Together these used 15 vCPU-minutes."]}}